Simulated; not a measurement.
{"formula": "Nd3Si2O8Cl", "space_group": "C2/c", "property": "infrared spectrum", "method": {"name": "r²SCAN, from the harmonic vibrations at Γ and the Born charges", "program": "our DFT code", "known_error": "In our tests of r²SCAN on 200 measured infrared and Raman lines of 41 crystals, half of the frequencies were within 1.6% and nine in ten within 7%, soft ones worst, but no intensity was compared with a measurement; none of those tests used our PAW files with 4f in the core."}, "notes": ["By symmetry, the optical modes are 20Ag + 22Bg, seen in Raman spectra alone; and 19Au + 20Bu, seen in infrared spectra alone.", "Only a few kinds of bond are examined in naming a mode's motion, so it may also stretch others.", "The lines are at their harmonic, transverse frequencies. Stability away from Γ wasn't calculated. Intensities are areas, averaged over directions and for a mole of the formula as it's written. A relative one has the largest as 100, and is null where symmetry forbids the line. Brackets give the direction of the field that is absorbed. Only the main shares of the kinetic energy are given.", "The remaining notes are on the crystal's structure and ground state.", "Nd is calculated as trivalent, with its 4f electrons held in the core, so their moment and levels are left out. Its PAW file is pslibrary's, regenerated with an added f projector that was set by agreement with VASP.", "The gap in r²SCAN is usually too narrow, but the 4f levels that are left out, above all Pr's and Tb's, can really lie inside a wide gap, and make the real one narrower still."], "caution": "Some of these results are doubtful; see the notes after them.", "structure": {"cell": {"a": 14.138, "b": 6.423, "c": 8.778, "beta": 98.27}, "sites": [["Nd", "4e", 0, 0.0729, 0.25], ["Nd", "8f", 0.1861, 0.394, 0.672], ["Si", "8f", 0.1583, 0.0536, 0.0259], ["O", "8f", 0.0773, 0.1265, 0.5334], ["O", "8f", 0.1452, 0.2375, 0.1464], ["O", "8f", 0.1541, 0.1127, 0.8458], ["O", "8f", 0.238, 0.4416, 0.419], ["Cl", "4e", 0, 0.5234, 0.25]], "relaxed_in": "r²SCAN", "starting_structure": "a measured one from the Crystallography Open Database"}, "values": {"infrared_active_lines": 39, "strongest_line_cm-1": 918, "its_intensity_km_per_mol": 1381, "total_intensity_km_per_mol": 9454, "highest_polar_longitudinal_frequency_cm-1": 1040, "lines": [{"frequency_cm-1": 58, "symmetry": "Bu (⊥ b)", "relative_intensity": 1, "raman_active": false, "kinetic_energy": "Cl 90%"}, {"frequency_cm-1": 59, "symmetry": "Bg", "relative_intensity": null, "raman_active": true, "kinetic_energy": "Cl 88%"}, {"frequency_cm-1": 80, "symmetry": "Ag", "relative_intensity": null, "raman_active": true, "kinetic_energy": "Nd 84%"}, {"frequency_cm-1": 84, "symmetry": "Bg", "relative_intensity": null, "raman_active": true, "kinetic_energy": "Nd 90%"}, {"frequency_cm-1": 96, "symmetry": "Ag", "relative_intensity": null, "raman_active": true, "kinetic_energy": "Nd 83%"}, {"frequency_cm-1": 98, "symmetry": "Au (∥ b)", "relative_intensity": 0, "raman_active": false, "kinetic_energy": "Nd 92%"}, {"frequency_cm-1": 101, "symmetry": "Bu (⊥ b)", "relative_intensity": 4, "raman_active": false, "kinetic_energy": "Nd 86%"}, {"frequency_cm-1": 109, "symmetry": "Bg", "relative_intensity": null, "raman_active": true, "kinetic_energy": "Nd 86%"}, {"frequency_cm-1": 113, "symmetry": "Au (∥ b)", "relative_intensity": 3, "raman_active": false, "kinetic_energy": "Nd 83%"}, {"frequency_cm-1": 120, "symmetry": "Ag", "relative_intensity": null, "raman_active": true, "kinetic_energy": "Nd 89%"}, {"frequency_cm-1": 126, "symmetry": "Bg", "relative_intensity": null, "raman_active": true, "kinetic_energy": "Nd 89%"}, {"frequency_cm-1": 134, "symmetry": "Bu (⊥ b)", "relative_intensity": 5, "raman_active": false, "kinetic_energy": "Nd 77%, O 16%"}, {"frequency_cm-1": 137, "symmetry": "Bg", "relative_intensity": null, "raman_active": true, "kinetic_energy": "Nd 78%"}, {"frequency_cm-1": 137, "symmetry": "Ag", "relative_intensity": null, "raman_active": true, "kinetic_energy": "Nd 93%"}, {"frequency_cm-1": 142, "symmetry": "Au (∥ b)", "relative_intensity": 0, "raman_active": false, "kinetic_energy": "Nd 77%, O 16%"}, {"frequency_cm-1": 154, "symmetry": "Au (∥ b)", "relative_intensity": 11, "raman_active": false, "kinetic_energy": "Cl 36%, O 34%, Nd 25%"}, {"frequency_cm-1": 165, "symmetry": "Ag", "relative_intensity": null, "raman_active": true, "kinetic_energy": "Cl 39%, O 33%, Nd 26%"}, {"frequency_cm-1": 168, "symmetry": "Bu (⊥ b)", "relative_intensity": 16, "raman_active": false, "kinetic_energy": "Nd 54%, O 39%"}, {"frequency_cm-1": 171, "symmetry": "Bu (⊥ b)", "relative_intensity": 24, "raman_active": false, "kinetic_energy": "Nd 67%, O 24%"}, {"frequency_cm-1": 184, "symmetry": "Bg", "relative_intensity": null, "raman_active": true, "kinetic_energy": "Nd 86%"}, {"frequency_cm-1": 193, "symmetry": "Ag", "relative_intensity": null, "raman_active": true, "kinetic_energy": "O 54%, Cl 37%"}, {"frequency_cm-1": 199, "symmetry": "Bg", "relative_intensity": null, "raman_active": true, "kinetic_energy": "O 54%, Cl 26%"}, {"frequency_cm-1": 201, "symmetry": "Au (∥ b)", "relative_intensity": 16, "raman_active": false, "kinetic_energy": "Cl 36%, O 35%, Nd 16%"}, {"frequency_cm-1": 202, "symmetry": "Bu (⊥ b)", "relative_intensity": 34, "raman_active": false, "kinetic_energy": "O 70%, Nd 20%"}, {"frequency_cm-1": 211, "symmetry": "Bu (⊥ b)", "relative_intensity": 19, "raman_active": false, "kinetic_energy": "O 71%, Si 16%", "motion": "stretches Nd–O"}, {"frequency_cm-1": 213, "symmetry": "Bg", "relative_intensity": null, "raman_active": true, "kinetic_energy": "O 85%", "motion": "turns SiO₄ groups"}, {"frequency_cm-1": 217, "symmetry": "Au (∥ b)", "relative_intensity": 15, "raman_active": false, "kinetic_energy": "O 78%", "motion": "turns SiO₄ groups"}, {"frequency_cm-1": 222, "symmetry": "Au (∥ b)", "relative_intensity": 12, "raman_active": false, "kinetic_energy": "O 64%, Cl 17%", "motion": "stretches Nd–O"}, {"frequency_cm-1": 225, "symmetry": "Ag", "relative_intensity": null, "raman_active": true, "kinetic_energy": "O 79%", "motion": "stretches Nd–O"}, {"frequency_cm-1": 233, "symmetry": "Bg", "relative_intensity": null, "raman_active": true, "kinetic_energy": "O 53%, Si 19%", "motion": "shifts SiO₄ groups"}, {"frequency_cm-1": 236, "symmetry": "Bu (⊥ b)", "relative_intensity": 9, "raman_active": false, "kinetic_energy": "O 64%, Nd 19%", "motion": "stretches Nd–O"}, {"frequency_cm-1": 239, "symmetry": "Ag", "relative_intensity": null, "raman_active": true, "kinetic_energy": "O 64%, Si 35%", "motion": "shifts SiO₄ groups"}, {"frequency_cm-1": 243, "symmetry": "Au (∥ b)", "relative_intensity": 17, "raman_active": false, "kinetic_energy": "O 77%", "motion": "stretches Nd–O"}, {"frequency_cm-1": 243, "symmetry": "Ag", "relative_intensity": null, "raman_active": true, "kinetic_energy": "O 71%, Si 18%", "motion": "stretches Nd–O"}, {"frequency_cm-1": 247, "symmetry": "Bu (⊥ b)", "relative_intensity": 32, "raman_active": false, "kinetic_energy": "O 57%, Cl 21%, Nd 16%", "motion": "stretches Nd–O"}, {"frequency_cm-1": 257, "symmetry": "Bg", "relative_intensity": null, "raman_active": true, "kinetic_energy": "O 40%, Cl 34%, Si 17%"}, {"frequency_cm-1": 261, "symmetry": "Bu (⊥ b)", "relative_intensity": 8, "raman_active": false, "kinetic_energy": "Cl 61%, O 32%"}, {"frequency_cm-1": 272, "symmetry": "Ag", "relative_intensity": null, "raman_active": true, "kinetic_energy": "O 72%, Si 17%", "motion": "stretches Nd–O"}, {"frequency_cm-1": 280, "symmetry": "Bg", "relative_intensity": null, "raman_active": true, "kinetic_energy": "O 78%, Si 17%"}, {"frequency_cm-1": 293, "symmetry": "Bg", "relative_intensity": null, "raman_active": true, "kinetic_energy": "O 74%, Cl 18%", "motion": "turns SiO₄ groups"}, {"frequency_cm-1": 297, "symmetry": "Au (∥ b)", "relative_intensity": 1, "raman_active": false, "kinetic_energy": "O 93%", "motion": "turns SiO₄ groups"}, {"frequency_cm-1": 314, "symmetry": "Bg", "relative_intensity": null, "raman_active": true, "kinetic_energy": "O 84%", "motion": "stretches Nd–O"}, {"frequency_cm-1": 322, "symmetry": "Bu (⊥ b)", "relative_intensity": 11, "raman_active": false, "kinetic_energy": "O 92%", "motion": "turns SiO₄ groups"}, {"frequency_cm-1": 324, "symmetry": "Au (∥ b)", "relative_intensity": 0, "raman_active": false, "kinetic_energy": "O 75%, Si 23%", "motion": "stretches Nd–O"}, {"frequency_cm-1": 326, "symmetry": "Ag", "relative_intensity": null, "raman_active": true, "kinetic_energy": "O 93%", "motion": "turns SiO₄ groups"}, {"frequency_cm-1": 377, "symmetry": "Bg", "relative_intensity": null, "raman_active": true, "kinetic_energy": "O 88%", "motion": "bends SiO₄ groups"}, {"frequency_cm-1": 380, "symmetry": "Au (∥ b)", "relative_intensity": 1, "raman_active": false, "kinetic_energy": "O 91%", "motion": "bends SiO₄ groups"}, {"frequency_cm-1": 399, "symmetry": "Ag", "relative_intensity": null, "raman_active": true, "kinetic_energy": "O 91%", "motion": "bends SiO₄ groups"}, {"frequency_cm-1": 416, "symmetry": "Bu (⊥ b)", "relative_intensity": 2, "raman_active": false, "kinetic_energy": "O 96%", "motion": "bends SiO₄ groups"}, {"frequency_cm-1": 428, "symmetry": "Ag", "relative_intensity": null, "raman_active": true, "kinetic_energy": "O 92%", "motion": "bends SiO₄ groups"}, {"frequency_cm-1": 432, "symmetry": "Bg", "relative_intensity": null, "raman_active": true, "kinetic_energy": "O 91%", "motion": "bends SiO₄ groups"}, {"frequency_cm-1": 434, "symmetry": "Bu (⊥ b)", "relative_intensity": 3, "raman_active": false, "kinetic_energy": "O 99%", "motion": "bends SiO₄ groups"}, {"frequency_cm-1": 461, "symmetry": "Au (∥ b)", "relative_intensity": 26, "raman_active": false, "kinetic_energy": "O 76%, Si 23%", "motion": "bends SiO₄ groups"}, {"frequency_cm-1": 477, "symmetry": "Bu (⊥ b)", "relative_intensity": 22, "raman_active": false, "kinetic_energy": "O 75%, Si 25%", "motion": "bends SiO₄ groups"}, {"frequency_cm-1": 492, "symmetry": "Au (∥ b)", "relative_intensity": 5, "raman_active": false, "kinetic_energy": "O 73%, Si 26%", "motion": "bends SiO₄ groups"}, {"frequency_cm-1": 497, "symmetry": "Bu (⊥ b)", "relative_intensity": 18, "raman_active": false, "kinetic_energy": "O 70%, Si 30%", "motion": "bends SiO₄ groups"}, {"frequency_cm-1": 505, "symmetry": "Au (∥ b)", "relative_intensity": 0, "raman_active": false, "kinetic_energy": "O 97%", "motion": "bends SiO₄ groups"}, {"frequency_cm-1": 518, "symmetry": "Bg", "relative_intensity": null, "raman_active": true, "kinetic_energy": "O 83%, Si 16%", "motion": "bends SiO₄ groups"}, {"frequency_cm-1": 528, "symmetry": "Bg", "relative_intensity": null, "raman_active": true, "kinetic_energy": "O 83%, Si 16%", "motion": "bends SiO₄ groups"}, {"frequency_cm-1": 528, "symmetry": "Ag", "relative_intensity": null, "raman_active": true, "kinetic_energy": "O 83%, Si 17%", "motion": "bends SiO₄ groups"}, {"frequency_cm-1": 542, "symmetry": "Bu (⊥ b)", "relative_intensity": 50, "raman_active": false, "kinetic_energy": "O 70%, Si 29%", "motion": "bends SiO₄ groups"}, {"frequency_cm-1": 544, "symmetry": "Ag", "relative_intensity": null, "raman_active": true, "kinetic_energy": "O 77%, Si 23%", "motion": "bends SiO₄ groups"}, {"frequency_cm-1": 559, "symmetry": "Ag", "relative_intensity": null, "raman_active": true, "kinetic_energy": "O 89%", "motion": "bends SiO₄ groups"}, {"frequency_cm-1": 573, "symmetry": "Au (∥ b)", "relative_intensity": 0, "raman_active": false, "kinetic_energy": "O 90%", "motion": "bends SiO₄ groups"}, {"frequency_cm-1": 586, "symmetry": "Bg", "relative_intensity": null, "raman_active": true, "kinetic_energy": "O 84%", "motion": "bends SiO₄ groups"}, {"frequency_cm-1": 837, "symmetry": "Bg", "relative_intensity": null, "raman_active": true, "kinetic_energy": "O 93%", "motion": "stretches Si–O"}, {"frequency_cm-1": 840, "symmetry": "Bu (⊥ b)", "relative_intensity": 2, "raman_active": false, "kinetic_energy": "O 97%", "motion": "stretches Si–O symmetrically"}, {"frequency_cm-1": 840, "symmetry": "Ag", "relative_intensity": null, "raman_active": true, "kinetic_energy": "O 94%", "motion": "stretches Si–O"}, {"frequency_cm-1": 843, "symmetry": "Au (∥ b)", "relative_intensity": 5, "raman_active": false, "kinetic_energy": "O 93%", "motion": "stretches Si–O"}, {"frequency_cm-1": 873, "symmetry": "Au (∥ b)", "relative_intensity": 1, "raman_active": false, "kinetic_energy": "O 57%, Si 43%", "motion": "stretches Si–O antisymmetrically"}, {"frequency_cm-1": 884, "symmetry": "Bu (⊥ b)", "relative_intensity": 73, "raman_active": false, "kinetic_energy": "O 57%, Si 43%", "motion": "stretches Si–O antisymmetrically"}, {"frequency_cm-1": 890, "symmetry": "Bg", "relative_intensity": null, "raman_active": true, "kinetic_energy": "O 54%, Si 46%", "motion": "stretches Si–O antisymmetrically"}, {"frequency_cm-1": 893, "symmetry": "Ag", "relative_intensity": null, "raman_active": true, "kinetic_energy": "O 58%, Si 42%", "motion": "stretches Si–O antisymmetrically"}, {"frequency_cm-1": 913, "symmetry": "Bu (⊥ b)", "relative_intensity": 37, "raman_active": false, "kinetic_energy": "O 63%, Si 37%", "motion": "stretches Si–O antisymmetrically"}, {"frequency_cm-1": 914, "symmetry": "Ag", "relative_intensity": null, "raman_active": true, "kinetic_energy": "O 59%, Si 41%", "motion": "stretches Si–O antisymmetrically"}, {"frequency_cm-1": 918, "symmetry": "Au (∥ b)", "relative_intensity": 100, "raman_active": false, "kinetic_energy": "O 62%, Si 38%", "motion": "stretches Si–O antisymmetrically"}, {"frequency_cm-1": 934, "symmetry": "Bg", "relative_intensity": null, "raman_active": true, "kinetic_energy": "O 63%, Si 37%", "motion": "stretches Si–O antisymmetrically"}, {"frequency_cm-1": 969, "symmetry": "Ag", "relative_intensity": null, "raman_active": true, "kinetic_energy": "O 56%, Si 44%", "motion": "stretches Si–O antisymmetrically"}, {"frequency_cm-1": 977, "symmetry": "Bu (⊥ b)", "relative_intensity": 94, "raman_active": false, "kinetic_energy": "O 56%, Si 44%", "motion": "stretches Si–O antisymmetrically"}, {"frequency_cm-1": 985, "symmetry": "Bg", "relative_intensity": null, "raman_active": true, "kinetic_energy": "O 54%, Si 46%", "motion": "stretches Si–O antisymmetrically"}, {"frequency_cm-1": 1030, "symmetry": "Au (∥ b)", "relative_intensity": 5, "raman_active": false, "kinetic_energy": "O 53%, Si 47%", "motion": "stretches Si–O antisymmetrically"}]}, "ground_state": {"method": "r²SCAN", "program": "our DFT code", "energy_above_hull_meV_per_atom": 0, "magnetic_order_without_4f_moments": "none"}, "notes_on_the_results": {"notes": ["The second strongest line, at 977 cm⁻¹, is 94% as strong as the strongest, so a small error could make them change places.", "The Born charges, as means over directions and each element's atoms, are 3.99 for Nd, 2.93 for Si, −2.07 for O and −1.25 for Cl. A line's dipole needn't follow from the mean Born charges, since their principal values run from −2.71 to −1.46 for O and from −1.73 to −0.59 for Cl."]}, "run_times": {"this_property": ["Our DFT code, r²SCAN DFPT Γ-point phonons, permittivity and Born charges with their ground state (28 atoms, 30 k-points): 22 min on 16 vCPUs (Intel Xeon)."]}}